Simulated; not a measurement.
{"formula": "La4BiSbTe2", "space_group": "P2/m", "property": "relaxed structure and formation energy", "method": {"name": "r²SCAN+rVV10", "program": "dft", "known_error": "On compounds with a large volume per atom in our tests, it missed measured formation enthalpies by 0.06 eV per atom and volumes by 1.7% on average. Its competing phases and elements may have used one too. Put on one zero, their energies agreed within 0.13 meV per atom in nine of ten, but about one magnetic run in fifty ended in another state."}, "notes": ["A learned potential took the relaxation's first steps, and DFT finished it. No distortion of lower symmetry was looked for, except any that an order of spins or orbitals brings, so the crystal may be unstable against one.", "The values with spin–orbit coupling rest on a further run, with no atom moved. All the others leave it out.", "The hull is built from a list of measured and predicted phases of these elements, in the same method. Most of those were relaxed by a learned potential and then loosely by DFT, which in a few left the potential's cell as it was.", "Without spin–orbit coupling, which lowers free atoms of Tl, Pb, Bi and Po, the cohesive energy is too high.", "The states at the Fermi level are averaged over about 0.1 eV.", "A label such as La1 counts that element's sites, in the structure's order.", "Our list of phases has no other structure of this formula, so none was compared."], "values": {"formation_energy_eV_per_atom": -1.659, "energy_above_hull_meV_per_atom": 2, "cohesive_energy_eV_per_atom": 5.07, "band_gap_eV": 0.0, "states_at_fermi_level_per_eV_per_atom": 0.46, "unenhanced_sommerfeld_coefficient_mJ_per_K2_per_mol_of_atoms": 1.08, "density_g_per_cm3": 6.83, "volume_Å3_per_atom": 34.69, "magnetic_order": "none", "formation_energy_with_spin_orbit_eV_per_atom": -1.653, "band_gap_with_spin_orbit_eV": 0.0, "states_at_fermi_level_with_spin_orbit_per_eV_per_atom": 0.46, "dimensions_of_bonding": 3, "is_polar": false, "nearest_neighbours_Å": {"La–Sb": 3.22, "La–Bi": 3.25, "La–Te": 3.27}, "neighbours": {"La1": "2 Sb at 3.22 Å, 1 Bi at 3.26 Å and 3 Te (1 at 3.27 and 2 at 3.30 Å)", "La2": "1 Sb at 3.22 Å, 2 Bi at 3.25 Å and 3 Te (2 at 3.27 and 1 at 3.30 Å)", "Bi": "6 La (4 at 3.25 and 2 at 3.26 Å) [octahedron]", "Sb": "6 La at 3.22 Å [octahedron]", "Te1": "6 La at 3.30 Å [TeLa₆ octahedron]", "Te2": "6 La at 3.27 Å [TeLa₆ octahedron]"}, "lowest_mixture_of_other_formulas": [{"formula": "La2BiTe", "space_group": "I4_1/amd", "share_of_atoms": 0.5, "formation_energy_eV_per_atom": -1.598, "structure_is_from": "Alexandria"}, {"formula": "La2SbTe", "space_group": "R-3m", "share_of_atoms": 0.5, "formation_energy_eV_per_atom": -1.725, "structure_is_by_analogy": true}], "energy_above_that_mixture_meV_per_atom": 2}, "structure": {"cell": {"a": 7.965, "b": 4.617, "c": 8.007, "beta": 109.53}, "sites": [["La", "2m", 0.2438, 0, 0.7448], ["La", "2n", 0.246, 0.5, 0.2519], ["Bi", "1a", 0, 0, 0], ["Sb", "1f", 0, 0.5, 0.5], ["Te", "1e", 0.5, 0.5, 0], ["Te", "1g", 0.5, 0, 0.5]], "relaxed_in": "r²SCAN+rVV10", "before_relaxation": {"source": "a calculated one from the Alexandria database", "space_group": "P2/m", "cell": {"a": 7.99, "b": 4.637, "c": 8.029, "beta": 109.62}, "sites": [["La", "2m", 0.2445, 0, 0.7446], ["La", "2n", 0.2471, 0.5, 0.2529], ["Bi", "1a", 0, 0, 0], ["Sb", "1f", 0, 0.5, 0.5], ["Te", "1e", 0.5, 0.5, 0], ["Te", "1g", 0.5, 0, 0.5]]}}, "notes_on_the_results": {"notes": ["Through its 3 Te, each La shares edges with 3 La, and corners with 9 La (La–Te–La 89 to 180°). That count leaves out Bi and Sb.", "The formation energy is relative to double hcp La, rhombohedral Bi, rhombohedral Sb and trigonal Te.", "No lower state came from starting with parallel spins."]}, "run_times": {"relaxation_and_ground_state": ["The learned potential PET-MAD, first guess at the structure, which DFT may not use (8 atoms): 12 s on 4 vCPUs (Intel Xeon).", "r²SCAN+rVV10 single point, 2 runs (8 atoms): 15 s (120 k-points, light settings) and 17 s (32 k-points, spin-polarised) on 4 vCPUs (AMD EPYC).", "r²SCAN+rVV10 single point, 3 runs (8 atoms): from 9 s (120 k-points, spin-polarised, light settings) to 17 s (336 k-points) on 16 vCPUs (AMD EPYC), summing to 36 s.", "r²SCAN+rVV10 relaxation (8 atoms, 128 k-points, 5 steps): 19 s on 16 vCPUs (AMD EPYC).", "r²SCAN+rVV10 single point with band energies (8 atoms, 168 k-points, bands at 236 k-points): 26 s on 16 vCPUs (Intel Xeon).", "r²SCAN+rVV10 single point with density of states (8 atoms, 80 k-points, 640-point k-mesh for the density of states): 16 s on 16 vCPUs (AMD EPYC).", "r²SCAN+rVV10+SOC single point with density of states (8 atoms, 80 k-points, 640-point k-mesh for the density of states): 56 s on 16 vCPUs (AMD EPYC).", "Together these used 44 vCPU-minutes."]}}